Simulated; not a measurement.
{"formula": "SrNi2RuGa4", "space_group": "R-3m", "property": "orbital make-up of the electronic states", "method": {"name": "r²SCAN, with Löwdin's projections of the states", "program": "our DFT code", "known_error": "In our tests on 61 crystals, our DFT code and VASP agreed within 0.05 eV on a centre and 1 point on a share nine times in ten, but another choice of orbitals often changes a share by 10 to 60% of itself, and typically moves a centre by 0.1 eV, or by 0.3 for an early metal's d and 0.7 for a metal's p."}, "notes": ["Our DFT code projects the states on free atoms' orbitals, made orthogonal by Löwdin's method, and our own script averages over energy, so counts and shares are approximate.", "A shell's centre is the mean energy of the middle 80% of its filled states, over all its element's atoms, and its marks are the means around their 10% and 90% points. Its count includes its share of the bonds, so a formally empty shell has one too.", "Energies are from the Fermi level, and states are counted down to −12 eV, or −17 for Ga 4s and Ga 4p. A shell may have gaps between its marks, so its centre is a mean and needn't be a level. Weight in a distant band can pull a mark far out, and the centre too.", "Densities of states are of both spins, and are converged to about 5%, except beside narrow peaks and in dips. Those at the Fermi level are averaged over about 0.1 eV, so beside a steep edge they take in its tail.", "The rest of the states lies in shells that aren't named, such as most elements' outer s, or in no orbital, as between the atoms. Most metals' empty p shells aren't projected on, so their neighbours' counts and shares take in part of that weight.", "The empty d shell of Sr is projected on for the shares, and not for the counts.", "The d shell of Sr is wide enough to take in part of the neighbours' states, so its weight at the Fermi level can be too high."], "values": {"filled_shells": {"Ni 3d": {"electrons_per_atom": 8.9, "centre_eV": -1.97, "lower_mark_eV": -3.3, "upper_mark_eV": -1.0}, "Ru 4d": {"electrons_per_atom": 7.5, "centre_eV": -2.56, "lower_mark_eV": -5.7, "upper_mark_eV": -0.8}, "Ga 4s": {"electrons_per_atom": 1.2, "centre_eV": -6.75, "lower_mark_eV": -9.6, "upper_mark_eV": -2.5}, "Ga 4p": {"electrons_per_atom": 2.3, "centre_eV": -3.35, "lower_mark_eV": -7.8, "upper_mark_eV": -0.7}}, "states_at_the_fermi_level_per_eV_per_atom": 0.47, "mean_states_per_eV_per_atom_in_ranges_from_the_fermi_level": {"−1.5 to 0 eV": 0.83, "−0.3 to 0 eV": 0.45, "0 to 0.3 eV": 0.49, "0 to 1.5 eV": 0.38}, "shares_at_the_fermi_level_percent": {"Ga 4p": 32, "Ni 3d": 27, "Ru 4d": 19, "Sr 4d": 13, "Ga 4s": 4, "the rest": 5}, "states_at_the_fermi_level_per_eV_per_atom_of_its_element": {"Sr 4d": 0.47, "Ni 3d": 0.51, "Ru 4d": 0.72, "Ga 4s": 0.037, "Ga 4p": 0.3}}, "structure": {"cell": {"a": 4.081, "c": 28.325}, "sites": [["Sr", "3a", 0, 0, 0], ["Ni", "6c", 0, 0, 0.2258], ["Ru", "3b", 0, 0, 0.5], ["Ga", "6c", 0, 0, 0.1325], ["Ga", "6c", 0, 0, 0.4101]], "relaxed_in": "r²SCAN", "starting_structure": "a calculated one from the Alexandria database"}, "ground_state": {"method": "r²SCAN", "program": "our DFT code", "energy_above_hull_meV_per_atom": 67, "magnetic_order": "none"}, "notes_on_the_results": {"notes": ["Within 1.5 eV of the Fermi level the density of states, per eV and atom and averaged over about 0.1 eV, is highest (1.91) at −1.40 eV. It stays above half of that from −2.73 to −1.12 eV, which reaches beyond those 1.5 eV. Within 1.5 eV of the Fermi level it is lowest (0.27) at +0.60 eV."]}, "run_times": {"this_property": ["Our DFT code, r²SCAN single point with density of states, 2 runs (8 atoms, 10×10×10 k-mesh, 19×19×19 k-mesh for the density of states): 28 to 44 s each on 16 vCPUs (AMD EPYC).", "Of these, the runs added for the analysis of the shells (methods run: r²SCAN) used 7.5 vCPU-minutes.", "Of these, the runs added for the analysis of the Fermi level (methods run: r²SCAN) used 12 vCPU-minutes.", "A calculation may also rest on runs that weren't added for it."]}}